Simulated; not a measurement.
{"formula": "Ni4CuAl", "space_group": "P-1", "property": "Bader charges", "method": {"name": "r²SCAN, with Bader's analysis of the density", "program": "our DFT code", "known_error": "In our tests on over 100 crystals, our DFT code's and VASP's mean charges of an element differed by 0.01 e in the median, and by about 0.3 e at most, in perchlorates, where our DFT code's match a calculation with all the electrons."}, "notes": ["Sites are numbered by element in the order of the structure's list, and are given only where an element's atoms differ by 0.05 e or more.", "A Bader charge is not an oxidation state: in a salt it's usually smaller, and in an alloy it also counts how the atoms share the space.", "Our own script averages the atoms' charges, and gives any maximum of the density on a bond between two like atoms of a non-metal or metalloid to those atoms.", "Electrons between the atoms, as in an electride, count as an atom's unless the density has a maximum there."], "caution": "The crystal's structure or ground state is in some doubt; see the notes after the results.", "values": {"mean_charges_e": {"Ni": -0.45, "Cu": -0.18, "Al": 1.97}, "charges_of_unlike_sites_e": {"Ni1": -0.36, "Ni2": -0.63, "Ni3": -0.38, "Ni4": -0.41}, "mean_basin_volumes_Å3": {"Ni": 12.3, "Cu": 11.6, "Al": 5.4}}, "structure": {"cell": {"a": 4.307, "b": 5.57, "c": 6.147, "alpha": 111.25, "beta": 90.96, "gamma": 104.56}, "sites": [["Ni", "2i", 0.044, 0.383, 0.2981], ["Ni", "2i", 0.134, 0.1185, 0.8766], ["Ni", "2i", 0.2001, 0.8715, 0.457], ["Ni", "2i", 0.3712, 0.3691, 0.6294], ["Cu", "2i", 0.2864, 0.6234, 0.0418], ["Al", "2i", 0.4541, 0.1361, 0.2268]], "relaxed_in": "r²SCAN", "starting_structure": "a calculated one from the Alexandria database"}, "ground_state": {"method": "r²SCAN", "program": "our DFT code", "energy_above_hull_meV_per_atom": 82, "magnetic_order": "ferromagnetic", "kind_of_order_is_decided_in_this_method": false}, "notes_on_the_results": {"notes": ["The remaining notes are on the crystal's structure and ground state.", "The magnetic order is undecided, since the lowest states are too close to rank with confidence. DFT often gives a metal weak moments that the real one lacks, so this one's may not be real."]}, "run_times": {"this_property": ["Our DFT code, r²SCAN single point with Bader charges (12 atoms, 704 k-points, spin-polarised): 4.3 min on 16 vCPUs (Intel Xeon)."]}}